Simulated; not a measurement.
{"formula": "Cs2KZn2F7", "space_group": "I4/mmm", "property": "band gap", "method": {"name": "HSE06, without phonons or spin–orbit coupling, but for the values that name the coupling", "program": "dft"}, "notes": ["Coordinates of k are in the reciprocal axes of the conventional cell."], "values": {"band_gap_eV": 6.66, "gap_type": "indirect", "valence_top_at": "zone-boundary point k = (0.5, 0, 0.5)", "conduction_bottom_at": "Γ", "least_direct_gap_eV": 7.75, "least_direct_gap_at": "Γ", "band_gap_with_spin_orbit_eV": 6.65}, "structure": {"cell": {"a": 4.167, "c": 22.664}, "sites": [["Cs", "4e", 0, 0, 0.1835], ["K", "2a", 0, 0, 0], ["Zn", "4e", 0, 0, 0.4122], ["F", "2b", 0, 0, 0.5], ["F", "4e", 0, 0, 0.3241], ["F", "8g", 0, 0.5, 0.0861]], "relaxed_in": "r²SCAN", "starting_structure": "a calculated one from the Alexandria database"}, "ground_state": {"method": "r²SCAN", "program": "dft", "energy_above_hull_meV_per_atom": 8, "band_gap_eV": 5.03, "magnetic_order": "none"}, "notes_on_the_results": {"notes": ["The gap with spin–orbit coupling is HSE06's, less the 0.01 eV that the coupling takes from the gap in r²SCAN on this structure."], "on_the_method": {"known_error": "In our tests on 19 halides to which it gave over 6 eV, HSE06 was 2 eV narrower than the measured gap on average."}}, "run_times": {"this_property": ["HSE06 single point with band energies (12 atoms, 25 k-points, bands at 6 k-points): 9 s on 16 vCPUs (Intel Xeon).", "r²SCAN+SOC single point with band energies (12 atoms, 49 k-points, with a search for the band edges over many further k-points): 13 s on 16 vCPUs (Intel Xeon).", "Together these used 5.9 vCPU-minutes.", "Of these, the runs added for a study of the band edges with spin–orbit coupling (methods run: r²SCAN+SOC) used 3.5 vCPU-minutes.", "A calculation may also rest on runs that weren't added for it."]}}